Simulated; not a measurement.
{"formula": "La2Sb", "space_group": "I4/mmm", "property": "a calculation that gave no result", "of": {"calculation": "magnetocrystalline anisotropy", "settings": {"functional": "r2SCAN", "self-consistent": false}}, "method": {"name": "magnetocrystalline anisotropy, for the crystal as relaxed in r²SCAN+rVV10", "program": "dft"}, "caution": "The crystal's structure or ground state is in some doubt; see the notes after the results.", "structure": {"cell": {"a": 4.603, "c": 18.4}, "sites": [["La", "4c", 0, 0.5, 0], ["La", "4e", 0, 0, 0.1813], ["Sb", "4e", 0, 0, 0.3636]], "relaxed_in": "r²SCAN+rVV10", "starting_structure": "a measured one from the Crystallography Open Database"}, "ground_state": {"method": "r²SCAN+rVV10", "program": "dft", "energy_above_hull_meV_per_atom": 0, "magnetic_order": "ferromagnetic", "kind_of_order_is_decided_in_this_method": false}, "notes_on_the_results": {"notes": ["The anisotropy is not settled, since the spins' response to spin–orbit coupling could not be solved.", "The remaining notes are on the crystal's structure and ground state.", "The magnetic order is undecided, since the lowest states are too close to rank with confidence. DFT often gives a metal weak moments that the real one lacks, so this one's may not be real."]}, "run_times": {"this_calculation": ["r²SCAN single point with force-theorem magnetic anisotropy, stopped by an error (6 atoms, 243 k-points, spin-polarised): 12 s on 16 vCPUs (AMD EPYC)."]}}